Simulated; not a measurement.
{"formula": "Mg2Rh5GeB2", "space_group": "P4/mbm", "property": "surface energy and work function", "of": {"face": "(1 1 0)", "terminations": ["Mg (out of MgRh2), with 2 Rh at 0.89 Å beneath it as cut", "B, with 2 Rh (out of MgRh2) at 0.72 Å and 2 Ge at 1.65 Å beneath it as cut"]}, "method": {"name": "r²SCAN on a slab", "program": "dft", "known_error": "In our r²SCAN tests, work functions were 0.2 eV too low on average and up to 0.7 (37 faces of 16 crystals), and five elements' mean surface energies within 21% of measurement; compounds' are untested."}, "notes": ["The surface stress is rough: in our test on one face of a metal, it went from 0.8 to 1.9 N/m with the mesh and the thickness.", "The cut isn't flat, but goes round some atoms.", "The cut breaks 20.8 Mg–Rh (2.79 to 2.92 Å), 15.6 Rh–Rh (2.76 to 2.97 Å), 10.4 Rh–Ge (2.56 Å), 7.8 Mg–B (2.65 to 2.83 Å) and 5.2 Rh–B (2.20 Å) bonds per nm², for the two new faces together.", "The slab's two sides differ, so its energy and stress are their means, and any pair of numbers is in the order of the terminations.", "The slab is bare and stoichiometric. A learned potential (PET-OMat) chose its cut and starting positions, from which r²SCAN relaxed it, with its middle held. A reconstruction may have been missed, and no other thickness was tried."], "structure": {"cell": {"a": 9.331, "c": 2.909}, "sites": [["Mg", "4g", 0.1746, 0.6746, 0], ["Rh", "2c", 0, 0.5, 0.5], ["Rh", "8j", 0.0726, 0.2131, 0.5], ["Ge", "2a", 0, 0, 0], ["B", "4g", 0.375, 0.875, 0]], "relaxed_in": "r²SCAN", "starting_structure": "a measured one from the Crystallography Open Database", "slab": {"atoms": 40, "thickness_A": 13.2, "surface_cell": {"a": 2.91, "b": 13.2, "gamma": 90.0}}}, "values": {"mean_surface_energy_J_per_m2": 2.05, "work_function_eV": [4.28, 5.03], "mean_tensile_surface_stress_averaged_over_directions_N_per_m": 1.9, "outer_atoms_move_out_from_slab_middle_A": [{"Mg": -0.1}, {"B": -0.38}]}, "ground_state": {"method": "r²SCAN", "program": "dft", "energy_above_hull_meV_per_atom": 0, "magnetic_order": "none"}, "notes_on_the_results": {"notes": ["Another cut of this face gives 1.77 J/m²."]}, "run_times": {"this_property": ["The learned potential PET-OMat, first guess at the structure, which DFT may not use (20 atoms): 11 s on 4 vCPUs (AMD EPYC).", "The learned potential PET-OMat, screening and relaxations of candidate slabs, 3 runs (at most 112 atoms): from 40 s (1 face) to 3.2 min (9 faces) on 16 vCPUs (AMD EPYC), summing to 5.2 min.", "r²SCAN relaxation in a fixed cell, 6 runs (cell with vacuum): from 54 s (40 atoms, 39 k-points, 5 steps) to 2.8 min (60 atoms, 26 k-points, 5 steps) on 16 vCPUs (AMD EPYC), summing to 11 min.", "r²SCAN single point, 10 runs: from 22 s (20 atoms, 950 k-points) to 2.1 min (80 atoms, 50 k-points, cell with vacuum) on 16 vCPUs (AMD EPYC), summing to 12 min.", "Together these used 7.7 vCPU-hours.", "These runs were for 6 cuts of its faces together."]}}